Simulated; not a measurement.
{"formula": "Zr5Ru4In", "space_group": "P4/mmm", "property": "relaxed structure and formation energy", "method": {"name": "r²SCAN", "program": "dft", "known_error": "On alloys and other crystals with few anions or none in our tests, it missed measured formation enthalpies by 0.05 eV per atom and volumes by 1.5% on average. Its competing phases and elements may have used any of our builds. Put on one zero, their energies agreed within 0.13 meV per atom in nine of ten, but about one magnetic run in fifty ended in another state."}, "notes": ["A learned potential took the relaxation's first steps, and DFT finished it. No distortion of lower symmetry was looked for, except any that an order of spins or orbitals brings, so the crystal may be unstable against one.", "The hull is built from a list of measured and predicted phases of these elements, in the same method. Most of those were relaxed by a learned potential and then loosely by DFT, which in a few left the potential's cell as it was.", "In our tests the cohesive energies of 22 transition metals missed by 0.4 eV per atom on average, and a compound carries its elements' errors in proportion.", "The states at the Fermi level are averaged over about 0.1 eV.", "A label such as Zr1 counts that element's sites, in the structure's order.", "The formation energy is relative to ω-Zr (lower in r²SCAN than its usual form), hcp Ru and tetragonal In.", "Our list of phases has no other structure of this formula, so none was compared."], "structure": {"cell": {"a": 3.241, "c": 17.431}, "sites": [["Zr", "1a", 0, 0, 0], ["Zr", "2g", 0, 0, 0.188], ["Zr", "2g", 0, 0, 0.3756], ["Ru", "2h", 0.5, 0.5, 0.0934], ["Ru", "2h", 0.5, 0.5, 0.2807], ["In", "1d", 0.5, 0.5, 0.5]], "relaxed_in": "r²SCAN", "before_relaxation": {"source": "a calculated one from the Alexandria database", "space_group": "P4/mmm", "cell": {"a": 3.249, "c": 17.606}, "sites": [["Zr", "1a", 0, 0, 0], ["Zr", "2g", 0, 0, 0.1881], ["Zr", "2g", 0, 0, 0.3757], ["Ru", "2h", 0.5, 0.5, 0.0934], ["Ru", "2h", 0.5, 0.5, 0.2807], ["In", "1d", 0.5, 0.5, 0.5]]}}, "values": {"formation_energy_eV_per_atom": -0.626, "energy_above_hull_meV_per_atom": 37, "cohesive_energy_eV_per_atom": 6.23, "band_gap_eV": 0.0, "states_at_fermi_level_per_eV_per_atom": 0.31, "unenhanced_sommerfeld_coefficient_mJ_per_K2_per_mol_of_atoms": 0.73, "density_g_per_cm3": 8.84, "volume_Å3_per_atom": 18.31, "magnetic_order": "none", "dimensions_of_bonding": 3, "is_polar": false, "nearest_neighbours_Å": {"Zr–Ru": 2.8, "Zr–In": 3.15}, "neighbours": {"Zr1": "8 Ru at 2.81 Å and 6 Zr (4 at 3.24 and 2 at 3.28 Å)", "Zr2": "8 Ru (4 at 2.80 and 4 at 2.82 Å) and 6 Zr (4 at 3.24, 1 at 3.27 and 1 at 3.28 Å)", "Zr3": "4 Ru at 2.83 Å, 4 In at 3.15 Å and 5 Zr (4 at 3.24 and 1 at 3.27 Å)", "Ru1": "8 Zr (4 at 2.81 and 4 at 2.82 Å) and 6 Ru (4 at 3.24, 1 at 3.26 and 1 at 3.27 Å)", "Ru2": "8 Zr (4 at 2.80 and 4 at 2.83 Å) and 5 Ru (4 at 3.24 and 1 at 3.27 Å)", "In": "8 Zr at 3.15 Å and 4 In at 3.24 Å [cuboctahedron]"}, "shortest_distances_of_other_pairs_Å": {"Ru–In": 3.82}, "lowest_mixture_of_other_formulas": [{"formula": "ZrRu", "space_group": "Pm-3m", "share_of_atoms": 0.8, "formation_energy_eV_per_atom": -0.72, "structure_is_from": "the Materials Project"}, {"formula": "ZrIn", "space_group": "P4/mmm", "share_of_atoms": 0.2, "formation_energy_eV_per_atom": -0.434, "structure_is_from": "the Materials Project"}], "energy_above_that_mixture_meV_per_atom": 37}, "notes_on_the_results": {"notes": ["No lower state came from starting with parallel or opposed spins."]}, "run_times": {"relaxation_and_ground_state": ["The learned potential PET-MAD, first guess at the structure, which DFT may not use (10 atoms): 13 s on 4 vCPUs (AMD EPYC).", "r²SCAN single point, 8 runs (10 atoms): from 7 s (196 k-points, light settings) to 21 s (196 k-points, spin-polarised, light settings) on 4 vCPUs (AMD EPYC), summing to 1.9 min.", "r²SCAN single point, 4 runs (20 atoms, spin-polarised, light settings): from 12 s (128 k-points) to 18 s (98 k-points) on 16 vCPUs (AMD EPYC), summing to 58 s.", "r²SCAN relaxation, 2 runs (10 atoms): 11 s (256 k-points, 6 steps) and 14 s (484 k-points, 5 steps) on 16 vCPUs (AMD EPYC).", "r²SCAN single point with band energies (10 atoms, 288 k-points, bands at 141 k-points): 9 s on 16 vCPUs (AMD EPYC).", "Together these used 33 vCPU-minutes."]}}